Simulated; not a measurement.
{"formula": "RuP4", "space_group": "P-1", "property": "point defect", "of": {"defect": "P vacancy", "site": ["P", "2i", 0.273, 0.4272, 0.4508]}, "method": {"name": "DD-RSH-CAM supercell at one k-point, with the atoms held where r²SCAN left them after a search in PBEsol, and corrected for its size", "program": "VASP 6.6.1, with our DFT code for the band gap and the permittivities, and pydefect 0.10.1 for the correction"}, "notes": ["The remaining notes are on the crystal's structure and ground state.", "The gap in r²SCAN is typically 20 to 30% too narrow, by our tests."], "caution": "Some of these results are doubtful; see the notes after them.", "values": {"host_band_gap_eV": 1.78, "stable_charges": [1, 0, -1, -2, -3], "further_charges_may_be_stable": true, "transition_levels": [{"charges": "+1/0", "above_valence_band_eV": 0.58, "below_conduction_band_eV": 1.2}, {"charges": "0/-1", "above_valence_band_eV": 0.97, "below_conduction_band_eV": 0.8}, {"charges": "-1/-2", "above_valence_band_eV": 1.4, "below_conduction_band_eV": 0.37}, {"charges": "-2/-3", "above_valence_band_eV": 1.63, "below_conduction_band_eV": 0.14}]}, "structure": {"cell": {"a": 4.732, "b": 7.17, "c": 7.548, "alpha": 111.1, "beta": 90.37, "gamma": 100.52}, "sites": [["Ru", "1a", 0, 0, 0], ["Ru", "2i", 0.0587, 0.6265, 0.3291], ["P", "2i", 0.1787, 0.1616, 0.7849], ["P", "2i", 0.2059, 0.7042, 0.8759], ["P", "2i", 0.273, 0.4272, 0.4508], ["P", "2i", 0.3409, 0.914, 0.5625], ["P", "2i", 0.3912, 0.1691, 0.2316], ["P", "2i", 0.4016, 0.6317, 0.0993]], "relaxed_in": "r²SCAN", "starting_structure": "a measured one from the Crystallography Open Database"}, "ground_state": {"method": "r²SCAN", "program": "our DFT code", "energy_above_hull_meV_per_atom": 0, "magnetic_order": "none"}, "notes_on_the_results": {"notes": ["Charges from +3 to −3 were calculated, in a supercell of 75 atoms whose images lie 10.2 Å apart. There, at one mean-value k-point, away from Γ, VASP relaxed 24 defect structures with PBEsol, and then, with r²SCAN, the best at each charge that the defect held. A relaxation stops, often at its first step in the second functional, once it is predicted to gain under 4 meV more in the first or 8 meV in the second, and that gain is counted. One that runs out of steps may have up to 50 meV left. The size correction (after Kumagai and Oba) uses a static permittivity of 17.8 to 19.6 by axis. Of three sites it is on the one that is lowest at a charge of +1, by 0.08 and 0.27 eV in PBEsol. Its other charges were started only there, and on another site its levels may differ. Of the six sites that P has, only three were calculated.", "VASP then ran DD-RSH-CAM on five of the defect's structures and on the perfect cell, with the atoms held. Those are the states that were stable in r²SCAN or might become so, and the hybrid hasn't tested any other charge. The valence-band top is the perfect cell's highest level, moved by r²SCAN's step from its k-point to the true top, and the gap of 1.8 eV is DD-RSH-CAM's by our DFT code. DD-RSH-CAM's share of exact exchange falls from 100% at short range to 6% at long range, which is the inverse of the crystal's electronic permittivity, and is half way between at 0.3 Å. Where a band edge is made of d levels whose shell isn't full, DD-RSH-CAM's gap can be far too wide: by 1 to 3 eV in the monoxides from MnO to NiO (Liu et al., 2020, J. Phys.: Condens. Matter 32, 015502). In our tests it is 0.7 eV too wide in TiO₂, whose shell is empty, and in LiCoO₂, whose cobalt has no moment, it is 6.5 eV where HSE06 gives 4.2.", "As the Fermi level rises through the gap, the defect's charge seems to go from +1 to 0, then −1, then −2, then −3. (+1/0) lies 0.58 eV above the valence-band top and 1.20 eV below the conduction-band bottom. (0/−1) lies 0.97 eV above the valence-band top and 0.80 eV below the conduction-band bottom. (−1/−2) lies 1.40 eV above the valence-band top and 0.37 eV below the conduction-band bottom. (−2/−3) lies 1.63 eV above the valence-band top and 0.14 eV below the conduction-band bottom.", "Counting from the valence-band top, the study from r²SCAN's energies, in HSE06's gap of 1.9 eV, has (+1/0) at 0.76 eV; (0/−1) at 1.12 eV; (−1/−2) at 1.53 eV; (−2/−3) at 1.77 eV. That puts (+1/0) 1.17 eV, (0/−1) 0.81 eV, (−1/−2) 0.40 eV and (−2/−3) 0.16 eV below HSE06's conduction-band bottom. Not all of that study's levels are settled.", "At a charge of +1, its 2 nearest P (at first 2.16 to 2.20 Å away) move by up to 0.2 Å inwards, and its 2 nearest Ru (at first 2.32 to 2.38 Å away) move about 0.05 Å outwards. At a charge of 0, with one unpaired electron and 52% of the atoms' spin on one P and one Ru, its 2 nearest P (at first 2.16 to 2.20 Å away) move by up to 0.3 Å inwards, and its 2 nearest Ru (at first 2.32 to 2.38 Å away) move about 0.05 Å outwards. At a charge of −1, its 2 nearest P (at first 2.16 to 2.20 Å away) move by up to 0.5 Å inwards, and its 2 nearest Ru (at first 2.32 to 2.38 Å away) move about 0.05 Å outwards. At a charge of −2, with one unpaired electron and 51% of the atoms' spin on one Ru and two P, its 2 nearest P (at first 2.16 to 2.20 Å away) move by 0.1 to 0.3 Å inwards, and its 2 nearest Ru (at first 2.32 to 2.38 Å away) move about 0.05 Å outwards. At a charge of −3, its 2 nearest P (at first 2.16 to 2.20 Å away) move about 0.2 Å inwards, and its 2 nearest Ru (at first 2.32 to 2.38 Å away) move about 0.1 Å outwards.", "This method has missed carriers that trap themselves on low-spin Co in its oxides, so it may miss one on Ru here, and a level near a band edge may in truth be deeper. That near the conduction-band bottom, and at so high a charge, (−2/−3) may not lie in the gap at all, given the error of the correction for the cell's size.", "The study in r²SCAN has these doubts, which the hybrid hasn't tested. A separate search, for the crystal's doping limits, found this defect lower, with a formation energy at the valence-band top of 3.81 eV at a charge of −1 and 5.50 eV at −2, though perhaps on another site. So a stable charge or a level may be missing or wrong here.", "In r²SCAN another spin lay about as low at a charge of −1. The hybrid wasn't run with that spin, so such a charge may be more stable than it seems here.", "The charge −2 is stable by only 0.11 eV, which is within this method's error, so it may not be stable at all."], "on_the_method": {"known_error": "This sort of defect wasn't checked systematically, but donors' levels deeper than 0.1 eV were 0.4 eV from measured ones on average, and anion vacancies' 0.2 eV."}}, "run_times": {"this_property": ["Our DFT code, r²SCAN DFPT permittivity and Born charges with their ground state (15 atoms, 72 k-points, 240-point k-mesh for the density and further k-points of its own for the field's response): 1.9 min on 16 vCPUs (AMD EPYC).", "Our DFT code, RPA@r²SCAN dielectric matrix at one q-point with its ground state (15 atoms, 2 k-points, 977 empty bands, 150 eV screening cutoff): 16 s on 16 vCPUs (Intel Xeon).", "Our DFT code, DD-RSH-CAM single point (15 atoms, 72 k-points): 3.5 min on 16 vCPUs (Intel Xeon).", "Our DFT code, DD-RSH-CAM's screened stand-in single point with band energies (15 atoms, 72 k-points, bands at 8 k-points): 5.4 min on 16 vCPUs (AMD EPYC).", "Our DFT code, r²SCAN single point (15 atoms, 45 k-points): 9 s on 4 vCPUs (AMD EPYC).", "Our DFT code, HSE06 single point with band energies (15 atoms, 72 k-points, bands at 8 k-points): 4.9 min on 16 vCPUs (AMD EPYC).", "Our DFT code, r²SCAN single point with band energies (15 atoms, 96 k-points, bands at 4 k-points): 10 s on 16 vCPUs (Intel Xeon).", "Our DFT code, r²SCAN DFPT Γ-point phonons, permittivity and Born charges with their ground state (15 atoms, 72 k-points, 240-point k-mesh for the density and further k-points of its own for the field's response): 2.2 min on 16 vCPUs (AMD EPYC).", "pydefect, finite-size charge corrections, 31 runs: 2 to 4 s each on 4 vCPUs, summing to 88 s.", "Its runs, timed or not, include those on the perfect crystal, and the semilocal search for the defect's structures."]}}